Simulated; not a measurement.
{"formula": "Ca4NiO6", "space_group": "R-3c", "property": "Seebeck coefficient against doping and temperature", "of": {"carriers": "holes"}, "method": {"name": "Boltzmann equation at a constant relaxation time, on HSE06's bands with spin–orbit coupling", "program": "The DFT code and BoltzTraP2 26.3.1", "known_error": "In our only tests with gaps over 1 eV in r²SCAN, on three oxides and TiCoSb, whose gaps reach 2.2 eV, it fell short of all 14 measured coefficients, typically by a third. Our tests had bands that were fitted to HSE06's levels at fewer k-points."}, "notes": ["Each mass is that of one parabolic band with as many holes and the same conductivity or Seebeck coefficient.", "The values without an axis are for grains of all orientations side by side.", "While one sign of carrier conducts, the coefficient depends on how the relaxation time changes with energy, and not on its length. The second set of values has scattering in proportion to the density of states, which in doped crystals missed measurements by more, nearly always falling short, and sometimes had the wrong sign.", "Doping only moves the Fermi level in the static crystal's bands, which is crude at 10²¹ per cm³. Phonon drag and polarons are left out, and whether the crystal can be so doped or so heated isn't calculated.", "The remaining notes are on the crystal's structure and ground state.", "In a compound of low-spin Fe, Co or Ni without moments, the gap in r²SCAN+U can be too wide as well as too narrow."], "caution": "Some of these results are doubtful; see the notes after them.", "structure": {"cell": {"a": 9.094, "c": 11.077}, "sites": [["Ca", "6a", 0, 0, 0.25], ["Ca", "18e", 0.3715, 0, 0.25], ["Ni", "6b", 0, 0, 0], ["O", "36f", 0.0297, 0.1847, 0.4005]], "relaxed_in": "r²SCAN+U (U = 2.4 eV on Ni)", "starting_structure": "a guess, made by putting other elements into another crystal's structure, and relaxing or resizing it with learned potentials"}, "values": {"net_doping_per_cm3": [1e+18, 1e+19, 1e+20, 1e+21], "seebeck_coefficient_microvolt_per_K": {"300 K": [776, 578, 380, 187], "600 K": [836, 637, 439, 241], "900 K": [872, 673, 475, 277]}, "seebeck_coefficient_with_scattering_by_density_of_states_microvolt_per_K": {"300 K": [696, 498, 306, 142], "600 K": [797, 599, 401, 208], "900 K": [847, 648, 450, 254]}, "seebeck_coefficient_by_axis_microvolt_per_K": {"a": {"300 K": [797, 598, 401, 206], "600 K": [849, 650, 452, 253], "900 K": [881, 683, 484, 286]}, "c": {"300 K": [755, 556, 359, 165], "600 K": [817, 619, 420, 223], "900 K": [856, 657, 459, 261]}}, "conductivity_over_relaxation_time_1e18_per_ohm_m_s": {"300 K": [0.0043, 0.043, 0.43, 4.1], "600 K": [0.0032, 0.032, 0.32, 3.0], "900 K": [0.0025, 0.025, 0.24, 2.4]}, "conductivity_over_relaxation_time_by_axis_1e18_per_ohm_m_s": {"a": {"300 K": [0.0033, 0.033, 0.34, 3.4], "600 K": [0.0028, 0.028, 0.28, 2.7], "900 K": [0.0023, 0.023, 0.23, 2.2]}, "c": {"300 K": [0.0063, 0.063, 0.63, 5.6], "600 K": [0.0039, 0.039, 0.39, 3.6], "900 K": [0.0028, 0.028, 0.28, 2.6]}}, "fermi_level_below_the_valence_band_top_eV": {"300 K": [-0.16, -0.1, -0.04, 0.03], "600 K": [-0.39, -0.27, -0.15, -0.03], "900 K": [-0.64, -0.46, -0.28, -0.1]}, "conductivity_mass_in_electron_masses": {"300 K": [6.5, 6.5, 6.5, 6.8], "600 K": [8.8, 8.8, 8.9, 9.3], "900 K": [11, 11, 12, 12]}, "seebeck_mass_in_electron_masses": {"300 K": [8.9, 8.9, 8.9, 8.6], "600 K": [7.1, 7.1, 7.0, 6.8], "900 K": [6.2, 6.2, 6.2, 6.1]}, "highest_power_factor_over_relaxation_time_1e10_W_per_m_K2_s": {"300 K": 14, "600 K": 18, "900 K": 18}, "doping_at_that_power_factor_per_cm3": {"300 K": 1e+21, "600 K": 1e+21, "900 K": 1e+21}, "seebeck_coefficient_at_that_power_factor_microvolt_per_K": {"300 K": 187, "600 K": 241, "900 K": 277}, "gap_of_these_bands_eV": 3.01}, "ground_state": {"method": "r²SCAN+U", "program": "dft", "energy_above_hull_meV_per_atom": 4, "magnetic_order": "none"}, "notes_on_the_results": {"notes": ["The holes are so heavy that they may hop rather than move in bands, which the calculation assumes.", "HSE06's levels were calculated at every k-point. A rough fit to them, from r²SCAN's bands, served only to choose the first of those k-points.", "The bands have a gap of 3.01 eV, against a gap of 1.78 eV in r²SCAN with spin–orbit coupling.", "Within 0.3 eV of their top, the valence bands have maxima at Γ (one valley), at Γ (one valley, 0.02 eV lower), at a point near k = (0.33, 0.33, 0.5) (6 valleys, 0.10 eV lower), at Γ (one valley, 0.14 eV lower) and further off at other points. Here k is in the reciprocal axes of the conventional cell. Valleys with a barrier of under 15 meV between them count as one. Where two bands cross, the interpolation can make the crossing look like a valley.", "The sums count the calculated bands' states within 1.2 eV of the band edges, with BoltzTraP2's limit on the Fermi function's argument (fd._FD_XMAX) set to 60. For the second set, our script finds the mean squared velocity at each energy in bins of 0.005 meV, on up to eight randomly shifted k-meshes.", "BoltzTraP2 interpolated the bands from 81 k-points that symmetry leaves distinct, and misses further points near the edges by about 3 meV. As a check, the sums were repeated with those further points in the interpolation, with other random shifts. That changes the given tables of Seebeck coefficients and conductivities by 4% or less, with a coefficient's size taken as at least 86 μV/K and at most 500.", "The highest power factor is sought among the dopings of 10¹⁷ to 10²¹ per cm³ that give the coefficient the carriers' own sign, and leave the Fermi level within 0.5 eV of the gap. At 300, 600 and 900 K it is still rising at one of those limits."]}, "run_times": {"this_property": ["r²SCAN single point, 2 runs (22 atoms): 9 s (32 k-points) and 17 s (128 k-points) on 4 vCPUs (AMD EPYC).", "r²SCAN single point with band energies, 2 runs (22 atoms, 32 k-points): 14 s (bands at 10 k-points) and 19 s (bands at 35 k-points) on 4 vCPUs (AMD EPYC).", "r²SCAN+SOC single point with band energies, 5 runs (22 atoms, 32 k-points): from 14 s (bands at 6 k-points) to 32 s (bands at 45 k-points) on 16 vCPUs (AMD EPYC), summing to 1.8 min.", "Gaussian-process model of a hybrid's correction to the bands, 5 runs: 1 to 2 s each on 4 vCPUs (AMD EPYC), summing to 9 s.", "HSE06+SOC single point with band energies, 9 runs (22 atoms, 3×3×3 k-mesh, bands at 6 k-points, light settings): 99 s to 3.5 min each on 32 vCPUs, summing to 18 min.", "HSE06+SOC single point with band energies, 4 runs (22 atoms, 3×3×3 k-mesh, light settings): from 2.6 min (bands at 3 k-points) to 8.6 min (bands at 34 k-points) on 32 vCPUs (Intel Xeon), summing to 18 min.", "BoltzTraP2, band interpolation and Boltzmann transport, 2 runs (22 atoms, 19 bands): 12 s (81 irreducible k-points) and 18 s (105 irreducible k-points) on 4 vCPUs (AMD EPYC).", "BoltzTraP2, band interpolation and search for valleys (22 atoms, 19 bands, 81 irreducible k-points): 3 s on 4 vCPUs (AMD EPYC).", "Together these used 20 vCPU-hours."]}}